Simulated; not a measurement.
{"formula": "Ti2TaCo3", "space_group": "Imma", "property": "Bader charges", "method": {"name": "r²SCAN, with Bader's analysis of the density", "program": "our DFT code", "known_error": "In our tests on over 100 crystals, our DFT code's and VASP's mean charges of an element differed by 0.01 e in the median, and by about 0.3 e at most, in perchlorates, where our DFT code's match a calculation with all the electrons."}, "notes": ["Sites are numbered by element in the order of the structure's list, and are given only where an element's atoms differ by 0.05 e or more.", "A Bader charge is not an oxidation state: in a salt it's usually smaller, and in an alloy it also counts how the atoms share the space.", "Our own script averages the atoms' charges, and gives any maximum of the density on a bond between two like atoms of a non-metal or metalloid to those atoms.", "Electrons between the atoms, as in an electride, count as an atom's unless the density has a maximum there.", "The values leave out spin–orbit coupling.", "The remaining notes are on the crystal's structure and ground state.", "r²SCAN puts the magnetic metals Cr, Fe and Co too low in energy beside many of their compounds, so one that has been made can seem unstable, most of all where that element is among its competing phases.", "r²SCAN can give a metal moments that are too large, or that the real one lacks, and can choose the wrong order."], "values": {"mean_charges_e": {"Ti": 1.34, "Ta": 0.76, "Co": -1.15}, "charges_of_unlike_sites_e": {"Co1": -1.18, "Co2": -1.13}, "mean_basin_volumes_Å3": {"Ti": 9.9, "Ta": 15.1, "Co": 15.8}}, "structure": {"cell": {"a": 4.259, "b": 6.046, "c": 12.79}, "sites": [["Ti", "4e", 0, 0.25, 0.1661], ["Ti", "4e", 0, 0.25, 0.5009], ["Ta", "4e", 0, 0.25, 0.832], ["Co", "4a", 0, 0, 0], ["Co", "8h", 0, 0.0076, 0.3353]], "relaxed_in": "r²SCAN", "starting_structure": "a calculated one from the Alexandria database"}, "ground_state": {"method": "r²SCAN", "program": "our DFT code", "energy_above_hull_meV_per_atom": 11, "magnetic_order": "ferromagnetic"}, "run_times": {"this_property": ["Our DFT code, r²SCAN single point with Bader charges (12 atoms, 512 k-points, spin-polarised): 32 s on 16 vCPUs (AMD EPYC)."]}}